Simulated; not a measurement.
{"formula": "SrCu2GaAl2", "space_group": "Cmcm", "property": "optical response and colour of a metal", "method": {"name": "r²SCAN", "program": "dft", "known_error": "In our tests on 21 metals, its reflectance near 633 nm missed the measured one by 4 percentage points in the median, but by 19 to 28 in copper, TiN and AuAl₂, and in an earlier test by 38 in VN."}, "notes": ["The spectrum is that of independent particles, without local fields or spin–orbit coupling. The free electrons' damping isn't calculated, but taken as 0.1 eV. The transitions between bands are smeared by 0.1 eV, and their lifetimes, which would smooth peaks and dips, are left out.", "A reflectance is a flat surface's at normal incidence, and the colour is that of its mirror reflection in daylight. They and ε are means over polarisations. The film is free-standing and has that mean ε, and the sunlight is AM1.5G. The sphere is far smaller than the wavelength, and a value for a range is a mean over photon energy.", "r²SCAN puts the filled d bands of Cu too high, so any transitions from them begin too low, in a true metal by some tenths of an eV.", "The lowest plasmon is taken as the first energy at which ε₁ rises through zero with an ε₂ under 2, or under 5 if that zero is sharp. The strongest peak of energy loss can lie far higher. Over 8 eV ε₁ often grazes zero, so the plasmon can be many eV wide, and another zero could have counted. Its energy hasn't been tested against measurement."], "structure": {"cell": {"a": 10.449, "b": 8.116, "c": 5.138}, "sites": [["Sr", "4c", 0, 0.1655, 0.25], ["Cu", "8e", 0.2951, 0, 0], ["Ga", "4c", 0, 0.5746, 0.25], ["Al", "8g", 0.1974, 0.7718, 0.25]], "relaxed_in": "r²SCAN", "starting_structure": "a calculated one from the Open Quantum Materials Database"}, "values": {"unscreened_plasma_energy_of_free_electrons_eV": 3.19, "least_unscreened_plasma_energy_over_polarisations_eV": 1.74, "polarisation_of_plasmon_and_onset": "along b", "lowest_plasmon_eV": 13.29, "interband_onset_eV": null, "reflectance_percent": {"450 nm": 59, "550 nm": 60, "633 nm": 58, "650 nm": 57}, "permittivity_at_633_nm": {"ε1": 4.5, "ε2": 29}, "interband_ε2": {"0.5 eV": 29, "0.75 eV": 24, "1 eV": 21, "1.25 eV": 35, "1.5 eV": 35, "2 eV": 29, "3 eV": 18, "5 eV": 5.3}, "colour_CIELAB": {"L*": 81, "a*": 0, "b*": 0, "C*": 0}, "sunlight_absorbed_by_an_opaque_piece_percent": 42, "daylight_through_a_10_nm_film_percent": 16, "width_of_hyperbolic_range_eV": 0.1, "absorption_of_a_small_sphere_in_water_um2_per_um3": {"400 to 700 nm": 11, "700 to 1350 nm": 3.5}, "mean_interband_ε2_from_800_to_2500_nm": 29}, "ground_state": {"method": "r²SCAN", "program": "dft", "energy_above_hull_meV_per_atom": 65, "magnetic_order": "none"}, "notes_on_the_results": {"notes": ["The free electrons' plasma energy is 3.19 eV (1.7 along a, 3.8 along b and 3.6 along c). The plasmon is given for light polarised along b, where the crystal conducts best. That polarisation's ε₁ first rises through zero at 0.75 eV, but with an ε₂ of 21 that is too damped to count as a plasmon. The lowest zero that is sharp, or has little loss, is the plasmon at 13.29 eV.", "Up to 8 eV, the mean ε₂ of the transitions between bands has local peaks of 30 at 0.6 eV and 37 at 1.4 eV. For light polarised along b, the ε₂ of the transitions between bands is already over 1 at 0.3 eV, the lowest energy that is looked at, so no onset is given. A clear window, in which it stays under 1 just above the plasmon, is looked for only where the plasmon lies under 5 eV.", "At 633 nm, by axis, ε is −0.87 + 29i along a, 5.1 + 30i along b and 9.2 + 28i along c. Depending on the polarisation, it reflects 60% along a, 58% along b and 55% along c, a contrast of 5 points.", "The absorption of a small sphere of it in water has no strong, clear peak between 0.5 and 5 eV, but rises to 101 μm² per μm³ by 5 eV. The sphere's plasmon needs ε₁ near −3.5 and a small ε₂.", "From 0.3 eV, the lowest energy that is looked at, to 0.40 eV the crystal is hyperbolic: ε₁ is negative for one polarisation and positive for another, and in both larger in size than ε₂. The loss matters least at 0.31 eV, where ε is 36 + 24i along a, −88 + 61i along b and −96 + 73i along c. Its upper end is set by the negative ε₁, and just beyond it ε is −47 + 47i along c."]}, "run_times": {"this_property": ["r²SCAN single point with independent-particle optics (12 atoms, 288 k-points, 144-point k-mesh for the optics, 142 bands, k·p interpolation between the k-points): 1.9 min on 4 vCPUs (AMD EPYC)."]}}